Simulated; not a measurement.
{"formula": "PbCu2(SeO3)3", "space_group": "P-1", "property": "relaxed structure and formation energy", "method": {"name": "r²SCAN", "program": "dft", "known_error": "On oxides and halides in our tests, it missed measured formation enthalpies by 0.07 eV per atom and volumes by 1% on average. Its competing phases and elements may have used any of our builds. Put on one zero, their energies agreed within 0.13 meV per atom in nine of ten, but about one magnetic run in fifty ended in another state."}, "notes": ["A learned potential took the relaxation's first steps, and DFT finished it. No distortion of lower symmetry was looked for, except any that an order of spins or orbitals brings, so the crystal may be unstable against one.", "The values with spin–orbit coupling rest on a further run, with no atom moved and the spins started along c. All the others leave it out. In our tests on four compounds of Pb, formation energies lay 0.12 eV per atom below measured enthalpies on average without the coupling, and 0.03 below with it.", "The hull is built from a list of measured and predicted phases of these elements, in the same method. Most of those were relaxed by a learned potential and then loosely by DFT, which in a few left the potential's cell as it was.", "In our tests the cohesive energies of 22 transition metals missed by 0.4 eV per atom on average, and a compound carries its elements' errors in proportion.", "Without spin–orbit coupling, which lowers free atoms of Tl, Pb, Bi and Po, the cohesive energy is too high.", "A label such as Pb1 counts that element's sites, in the structure's order.", "The formation energy is relative to fcc Pb, fcc Cu, trigonal Se and O₂ molecules.", "Our list of phases has no other structure of this formula, so none was compared.", "r²SCAN binds monovalent Cu in oxides too weakly against divalent Cu and the metal, by about 0.1 eV for each Cu atom in our test against measurement. So it makes Cu₂O unstable against CuO and Cu, though the real one is stable.", "r²SCAN can choose the wrong magnetic order, or give one to a crystal that really has none."], "caution": "Some of these results are doubtful; see the notes after them.", "structure": {"cell": {"a": 7.818, "b": 9.213, "c": 12.584, "alpha": 82.52, "beta": 73.04, "gamma": 89.8}, "sites": [["Pb", "2i", 0.0547, 0.1399, 0.3428], ["Pb", "2i", 0.1229, 0.6564, 0.3476], ["Cu", "2i", 0.1662, 0.24, 0.0137], ["Cu", "2i", 0.2244, 0.8319, 0.9619], ["Cu", "2i", 0.3779, 0.8311, 0.6969], ["Cu", "2i", 0.4427, 0.4396, 0.7032], ["Se", "2i", 0.0837, 0.5514, 0.8264], ["Se", "2i", 0.1268, 0.1071, 0.8037], ["Se", "2i", 0.3236, 0.3711, 0.4942], ["Se", "2i", 0.3629, 0.9048, 0.4462], ["Se", "2i", 0.4327, 0.8779, 0.1291], ["Se", "2i", 0.4471, 0.3697, 0.1291], ["O", "2i", 0.0151, 0.1673, 0.9297], ["O", "2i", 0.0386, 0.8962, 0.258], ["O", "2i", 0.0423, 0.6422, 0.9394], ["O", "2i", 0.1209, 0.3439, 0.4757], ["O", "2i", 0.132, 0.9224, 0.8399], ["O", "2i", 0.1519, 0.858, 0.4474], ["O", "2i", 0.1804, 0.6857, 0.7149], ["O", "2i", 0.249, 0.2794, 0.1405], ["O", "2i", 0.2595, 0.3808, 0.6351], ["O", "2i", 0.265, 0.4571, 0.8436], ["O", "2i", 0.3004, 0.9518, 0.5815], ["O", "2i", 0.3459, 0.1058, 0.9499], ["O", "2i", 0.3437, 0.752, 0.0688], ["O", "2i", 0.3671, 0.5558, 0.4394], ["O", "2i", 0.3825, 0.0737, 0.3671], ["O", "2i", 0.3865, 0.4322, 0.2547], ["O", "2i", 0.4259, 0.7769, 0.8393], ["O", "2i", 0.4366, 0.771, 0.2488]], "relaxed_in": "r²SCAN", "before_relaxation": {"source": "a calculated one from the Materials Project", "space_group": "P-1", "cell": {"a": 7.912, "b": 9.461, "c": 12.728, "alpha": 82.74, "beta": 73.21, "gamma": 89.86}, "sites": [["Pb", "2i", 0.0518, 0.1406, 0.342], ["Pb", "2i", 0.1253, 0.662, 0.3488], ["Cu", "2i", 0.1654, 0.2416, 0.0137], ["Cu", "2i", 0.2257, 0.8304, 0.961], ["Cu", "2i", 0.3795, 0.831, 0.6968], ["Cu", "2i", 0.4425, 0.4407, 0.7028], ["Se", "2i", 0.0852, 0.5554, 0.8247], ["Se", "2i", 0.125, 0.1055, 0.8052], ["Se", "2i", 0.3226, 0.3739, 0.4938], ["Se", "2i", 0.3626, 0.9086, 0.4461], ["Se", "2i", 0.4343, 0.8753, 0.1277], ["Se", "2i", 0.4483, 0.3706, 0.1286], ["O", "2i", 0.0129, 0.1694, 0.931], ["O", "2i", 0.0407, 0.8991, 0.2573], ["O", "2i", 0.0427, 0.6422, 0.9402], ["O", "2i", 0.1194, 0.3468, 0.4747], ["O", "2i", 0.1316, 0.9229, 0.8406], ["O", "2i", 0.1493, 0.8601, 0.4503], ["O", "2i", 0.1804, 0.69, 0.7138], ["O", "2i", 0.2461, 0.2863, 0.1398], ["O", "2i", 0.2577, 0.3812, 0.6361], ["O", "2i", 0.2677, 0.4634, 0.8426], ["O", "2i", 0.303, 0.953, 0.583], ["O", "2i", 0.3433, 0.109, 0.9508], ["O", "2i", 0.3434, 0.7492, 0.0687], ["O", "2i", 0.3671, 0.5573, 0.4396], ["O", "2i", 0.3773, 0.0762, 0.3687], ["O", "2i", 0.3859, 0.4353, 0.254], ["O", "2i", 0.4311, 0.7791, 0.8384], ["O", "2i", 0.4368, 0.7732, 0.2497]]}}, "values": {"formation_energy_eV_per_atom": -0.903, "energy_above_hull_meV_per_atom": 0, "cohesive_energy_eV_per_atom": 3.82, "band_gap_eV": 1.35, "gap_is_direct": true, "least_direct_gap_eV": 1.35, "density_g_per_cm3": 5.53, "volume_Å3_per_atom": 14.32, "magnetic_order": "antiferromagnetic", "kind_of_order_is_decided_in_this_method": true, "net_moment_μB_per_formula_unit": 0.0, "formation_energy_with_spin_orbit_eV_per_atom": -0.878, "band_gap_with_spin_orbit_eV": 1.33, "dimensions_of_bonding": 3, "is_polar": false, "nearest_neighbours_Å": {"Se–O": 1.69, "Cu–O": 1.92, "Pb–O": 2.42}, "neighbours": {"Pb1": "8 O at 2.63 to 2.96 Å [1 more O at 3.17 Å]", "Pb2": "7 O (5 at 2.42 to 2.61 and 2 at 2.95 to 3.01 Å) [1 more O at 3.11 Å]", "Cu1": "5 O (4 at 1.93 to 1.97 and 1 at 2.67 Å) [CuO₄ square, angles 80 to 99°; 1 more O at 2.81 Å]", "Cu2": "6 O (4 at 1.92 to 1.98, 1 at 2.35 and 1 at 2.67 Å)", "Cu3": "5 O (4 at 1.94 to 1.99 and 1 at 2.45 Å)", "Cu4": "5 O at 1.93 to 2.24 Å [CuO₅ square pyramid]", "Se1, Se2, Se3, Se4, Se5 and Se6": "3 O at 1.69 to 1.75 Å [SeO₃ trigonal pyramid]", "O1 and O17": "1 Se at 1.73 to 1.75 Å and 2 Cu at 1.94 to 1.98 Å", "O2": "1 Se at 1.69 Å and 2 Pb at 2.52 and 2.63 Å", "O3 and O5": "1 Se at 1.69 to 1.71 Å and 2 Cu (1 at 1.94 to 1.97 and 1 at 2.35 to 2.45 Å)", "O4": "1 Se at 1.69 Å and 2 Pb at 2.47 and 2.82 Å", "O6": "1 Se at 1.70 Å and 3 Pb (1 at 2.42, 1 at 2.67 and 1 at 2.96 Å)", "O7, O8, O11, O14 and O15": "1 Se at 1.72 to 1.75 Å, 1 Cu at 1.95 to 1.99 Å (Se–O–Cu 106 to 129°) and 1 Pb at 2.61 to 2.76 Å", "O9 and O16": "1 Se at 1.69 to 1.71 Å, 1 Cu at 1.98 to 2.01 Å (Se–O–Cu 118 to 120°) and 1 Pb at 2.95 to 3.01 Å", "O10 and O12": "1 Se at 1.71 to 1.72 Å and 2 Cu (1 at 1.93 and 1 at 2.67 Å)", "O13": "1 Se at 1.72 Å and 1 Cu at 1.92 Å (Se–O–Cu 116°)", "O18": "1 Se at 1.70 Å, 1 Cu at 2.24 Å (Se–O–Cu 138°) and 1 Pb at 2.56 Å"}, "shortest_distances_of_other_pairs_Å": {"Cu–Cu": 3.04, "Pb–Cu": 3.4}, "lowest_mixture_of_other_formulas": [{"formula": "CuSeO3", "space_group": "Pbca", "share_of_atoms": 0.667, "formation_energy_eV_per_atom": -0.789, "structure_is_from": "the Materials Project"}, {"formula": "PbSeO3", "space_group": "P2_1/m", "share_of_atoms": 0.333, "formation_energy_eV_per_atom": -1.117, "structure_is_from": "the Materials Project"}], "energy_above_that_mixture_meV_per_atom": -4}, "measured": ["Measured: density 5.61 g/cm³ (triclinic, single crystal, calculated from X-ray cell).", "Measured: density 5.61 g/cm³ (triclinic, single crystal, X-ray density)."], "notes_on_the_results": {"notes": ["Through its 8 O, Pb1 shares edges with 3 Pb, 1 Cu and 2 Se, and corners with 2 Cu and 4 Se. Through its 7 O, Pb2 shares a face with 1 Cu, edges with 2 Pb and 1 Se, and corners with 1 Cu and 5 Se. Through its 5 to 6 O, each Cu shares a face with 0 to 1 Pb, edges with 0 to 1 Pb and 0 to 2 Cu, and corners with 0 to 1 Pb, 0 to 2 Cu (Cu–O–Cu 115 to 124°) and 5 to 6 Se. Through its 3 O, each Se shares edges with 0 to 2 Pb, and corners with 1 to 2 Pb and 2 to 5 Cu.", "The relaxed crystal is itself among the listed phases, one from the Materials Project, and the Materials Project or the COD lists a sample in its space group.", "The band gap is direct, at the zone-boundary point k = (0.5, −0.5, 0). Here k is in the reciprocal axes of the conventional cell.", "Without a U, the gap in r²SCAN of a compound with moments on an open d shell can be several times too narrow."]}, "run_times": {"relaxation_and_ground_state": ["The learned potential PET-MAD, first guess at the structure, which DFT may not use (60 atoms): 25 s on 4 vCPUs (AMD EPYC).", "r²SCAN single point, 54 runs: from 19 s (60 atoms, 12 k-points, light settings) to 2.0 min (120 atoms, 9 k-points, spin-polarised, light settings) on 16 vCPUs (Intel Xeon), summing to 46 min.", "r²SCAN relaxation, 6 runs (60 atoms, spin-polarised): from 2.6 min (48 k-points, 2 steps) to 4.3 min (12 k-points, 8 steps) on 16 vCPUs (Intel Xeon), summing to 22 min.", "r²SCAN single point with band energies, 3 runs (60 atoms, spin-polarised): from 60 s (12 k-points, bands at 12 k-points) to 11 min (48 k-points, bands at 82 k-points) on 16 vCPUs (Intel Xeon), summing to 15 min.", "r²SCAN+SOC single point with band energies (60 atoms, 12 k-points, bands at 12 k-points): 5.8 min on 16 vCPUs (Intel Xeon).", "Together these used 24 vCPU-hours."]}}